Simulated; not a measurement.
{"formula": "Ca2Sb", "space_group": "I4/mmm", "property": "point defect", "of": {"defect": "Se on Sb's site"}, "method": {"name": "HSE06 supercell at one k-point, with the atoms held where r²SCAN+rVV10 left them after a search in PBEsol, and corrected for its size", "program": "VASP 6.6.1, with our DFT code for the band gap and the permittivities, and pydefect 0.10.1 for the correction", "known_error": "Twenty donors' levels were 0.13 eV from measured ones on average, but the eight deeper than 0.1 eV were 0.3 off and the worst 1.2; those tests had no host whose gap r²SCAN closes."}, "notes": ["Only the nearest neighbours are listed, so longer bonds may be left out."], "caution": "Some of these results are doubtful; see the notes after them.", "structure": {"cell": {"a": 4.74, "c": 16.645}, "sites": [["Ca", "4c", 0, 0.5, 0], ["Ca", "4e", 0, 0, 0.1752], ["Sb", "4e", 0, 0, 0.3644]], "relaxed_in": "r²SCAN+rVV10", "starting_structure": "a calculated one from the Materials Project"}, "values": {"host_band_gap_eV": 0.43, "stable_charges": [1, 0], "further_charges_may_be_stable": true, "transition_levels": [{"charges": "+1/0", "above_valence_band_eV": null, "below_conduction_band_eV": null}]}, "ground_state": {"method": "r²SCAN+rVV10", "program": "our DFT code", "energy_above_hull_meV_per_atom": 0, "magnetic_order": "none"}, "notes_on_the_results": {"notes": ["Charges from +1 to −1 were calculated, in a supercell of 48 atoms whose images lie 9.5 Å apart. There, at one mean-value k-point, away from Γ, VASP relaxed ten defect structures with PBEsol, and then, with r²SCAN+rVV10, the best at each charge that the defect held. A relaxation stops, often at its first step in the second functional, once it is predicted to gain under 4 meV more in the first or 8 meV in the second, and that gain is counted. One that runs out of steps may have up to 50 meV left. The size correction (after Kumagai and Oba) uses a static permittivity of 17 to 20 by axis, from our DFT code's perturbation theory with r²SCAN. That functional gives this crystal a direct gap of only 0.19 eV, so the permittivity is a rough one, from a coarse k-mesh that avoids the points of high symmetry.", "VASP then ran HSE06 on two of the defect's structures and on the perfect cell, with the atoms held. Those are the states that were stable in r²SCAN or might become so, and the hybrid hasn't tested any other charge. The valence-band top is the perfect cell's highest level, moved by r²SCAN's step from its k-point to the true top, and the gap of 0.4 eV is HSE06's by our DFT code. Spin–orbit coupling is left out, and may narrow that gap by up to a few tenths of an eV.", "As the Fermi level rises through the gap, the defect's charge goes from +1 to 0. (+1/0) isn't settled: at a charge of 0, not every starting structure settled in the search for a distortion that traps its electron. It isn't known whether the defect can turn negative.", "Counting from the valence-band top, the study from r²SCAN+rVV10's energies, in the same gap, has (+1/0) not settled.", "At a charge of +1, it has 9 Ca at 3.14 to 3.54 Å, where Sb had 9 Ca at 3.15 to 3.42 Å.", "At a charge of −1 the extra electrons spread widely from each of the search's usual starting structures that settled in PBEsol, whose conduction band lies too low. So four distorted starting structures were relaxed again at a k-point where that band lies 0.66 eV higher. None gave a settled structure with those electrons localised in the gap. A DX centre isn't ruled out.", "These further numbers aren't settled. By HSE06's own states, at +1 and 0, (+1/0) lies 0.15 eV inside the conduction band.", "The remaining notes are on the crystal's structure and ground state.", "In r²SCAN+rVV10, a gap as narrow as this crystal's is often half the real one, or less."]}, "run_times": {"this_property": ["Our DFT code, r²SCAN single point, 2 runs (6 atoms): 4 s (75 k-points) and 7 s (243 k-points) on 4 vCPUs (AMD EPYC).", "Our DFT code, r²SCAN single point with band energies, 2 runs (6 atoms, 147 k-points): 8 s (bands at 10 k-points) and 9 s (bands at 67 k-points) on 4 vCPUs (AMD EPYC).", "Our DFT code, HSE06 single point with band energies, 2 runs (6 atoms, 72 k-points): 44 s (bands at 2 k-points) and 61 s (bands at 3 k-points) on 16 vCPUs (Intel Xeon).", "Our DFT code, r²SCAN single point with band energies (6 atoms, 147 k-points, bands at 4 k-points): 11 s on 4 vCPUs (Intel Xeon).", "Our DFT code, r²SCAN DFPT permittivity and Born charges with their ground state (6 atoms, 75 k-points): 7.8 min on 4 vCPUs (Intel Xeon).", "Our DFT code, r²SCAN DFPT Γ-point phonons with their ground state (6 atoms, 75 k-points): 21 min on 4 vCPUs (Intel Xeon).", "pydefect, finite-size charge corrections, 11 runs: 2 to 3 s each on 4 vCPUs, summing to 30 s.", "Its runs, timed or not, include those on the perfect crystal, and the semilocal search for the defect's structures."]}}